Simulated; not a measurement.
{"formula": "SrIn2CrF8", "space_group": "P-1", "property": "relaxed structure and formation energy", "method": {"name": "r²SCAN+U (U = 1 eV on Cr)", "program": "dft", "known_error": "On oxides and halides with a U in our tests, it missed measured formation enthalpies by 0.03 eV per atom and volumes by 1% on average. Its competing phases and elements may have used any of our builds. Put on one zero, their energies agreed within 0.13 meV per atom in nine of ten, but about one magnetic run in fifty ended in another state."}, "notes": ["A learned potential took the relaxation's first steps, and DFT finished it. No distortion of lower symmetry was looked for, except any that an order of spins or orbitals brings, so the crystal may be unstable against one.", "The hull is built from a list of measured and predicted phases of these elements, in the same method. Most of those were relaxed by a learned potential and then loosely by DFT, which in a few left the potential's cell as it was.", "The energies of the metals with a U, and of O₂, F₂ and Cl₂, each have a shift that is fitted to measured formation enthalpies.", "In our tests on fluorides of Cr and Co, the method favoured the metal's higher valence by about 0.2 eV per metal atom, which bears on the energy above the hull.", "A label such as F1 counts that element's sites, in the structure's order.", "Our list of phases has no other structure of this formula, so none was compared.", "In our tests on five chlorides and bromides, the gap in r²SCAN with a U was up to 1.5 eV too narrow. We have tested no fluoride, whose gap may be several eV too narrow.", "r²SCAN+U can choose the wrong magnetic order, or give one to a crystal that really has none."], "caution": "Some of these results are doubtful; see the notes after them.", "structure": {"cell": {"a": 5.146, "b": 5.455, "c": 6.455, "alpha": 92.06, "beta": 93.11, "gamma": 92.04}, "sites": [["Sr", "1a", 0, 0, 0], ["In", "2i", 0.4588, 0.5388, 0.7149], ["Cr", "1b", 0, 0, 0.5], ["F", "2i", 0.0931, 0.7363, 0.681], ["F", "2i", 0.1593, 0.23, 0.7161], ["F", "2i", 0.2976, 0.606, 0.0378], ["F", "2i", 0.3789, 0.1013, 0.2281]], "relaxed_in": "r²SCAN+U (U = 1 eV on Cr)", "before_relaxation": {"source": "a calculated one from the Alexandria database", "space_group": "P-1", "cell": {"a": 5.487, "b": 5.62, "c": 6.439, "alpha": 91.71, "beta": 91.25, "gamma": 94.22}, "sites": [["Sr", "1a", 0, 0, 0], ["In", "2i", 0.4579, 0.5441, 0.716], ["Cr", "1b", 0, 0, 0.5], ["F", "2i", 0.1387, 0.761, 0.6832], ["F", "2i", 0.1506, 0.2439, 0.7158], ["F", "2i", 0.3205, 0.6208, 0.0403], ["F", "2i", 0.3278, 0.115, 0.2483]]}}, "values": {"formation_energy_eV_per_atom": -2.956, "energy_above_hull_meV_per_atom": 79, "band_gap_eV": 2.05, "gap_is_direct": true, "least_direct_gap_eV": 2.05, "density_g_per_cm3": 4.79, "volume_Å3_per_atom": 15.06, "magnetic_order": "ferromagnetic", "kind_of_order_is_decided_in_this_method": false, "net_moment_μB_per_formula_unit": 4.0, "dimensions_of_bonding": 3, "is_polar": false, "nearest_neighbours_Å": {"Cr–F": 1.94, "In–F": 2.12, "Sr–F": 2.41}, "neighbours": {"Sr": "8 F at 2.41 to 2.69 Å", "In": "5 F at 2.12 to 2.31 Å and 1 In at 2.85 Å", "Cr": "6 F (2 at 1.94, 2 at 1.97 and 2 at 2.75 Å) [CrF₄ square]", "F1 and F2": "1 Cr at 1.94 to 1.97 Å, 1 In at 2.21 to 2.24 Å and 1 Sr at 2.42 to 2.55 Å", "F3": "2 In at 2.16 and 2.31 Å (113° apart) and 1 Sr at 2.69 Å", "F4": "1 In at 2.12 Å, 1 Sr at 2.41 Å and 1 Cr at 2.75 Å"}, "shortest_distances_of_other_pairs_Å": {"Sr–Cr": 3.23, "In–Cr": 3.76, "Sr–In": 3.98}, "lowest_mixture_of_other_formulas": [{"formula": "Sr2InF7", "space_group": "P2_1/c", "share_of_atoms": 0.417, "formation_energy_eV_per_atom": -3.718, "structure_is_from": "the Materials Project"}, {"formula": "CrF3", "space_group": "R-3c", "share_of_atoms": 0.333, "formation_energy_eV_per_atom": -3.044, "structure_is_from": "the Materials Project"}, {"formula": "InF2", "space_group": "C2/c", "share_of_atoms": 0.188, "formation_energy_eV_per_atom": -2.512, "structure_is_from": "Alexandria"}, {"formula": "In", "share_of_atoms": 0.062}], "energy_above_that_mixture_meV_per_atom": 79}, "notes_on_the_results": {"notes": ["Another state ties with parallel spins, which are shown by convention.", "The lowest orders that were compared lie within 1 meV per magnetic atom of each other, so in this method the crystal would order only below about 10 K, if at all, unless other pairs of spins couple more strongly.", "Through its 8 F, Sr shares faces with 2 Cr, edges with 2 In, and corners with 6 In. Through its 5 F, In shares edges with 1 Sr and 1 In, and corners with 3 Sr and 3 Cr. Through its 6 F, Cr shares faces with 2 Sr, and corners with 6 In.", "The formation energy is relative to fcc Sr (ferromagnetic in r²SCAN, unlike the real metal; the moments lower that metal by about 8 meV per Sr atom), tetragonal In, Cr's fitted energy and F₂'s fitted energy.", "The magnetic order is undecided, since the lowest states are too close to rank with confidence.", "Occupations of the d shells' natural orbitals, out of 1 for each spin, with U = 1 eV on Cr: Cr, majority 0.99 × 2, 0.98, 0.93, 0.19 and minority 0.15, 0.06, 0.05, 0.04, 0.03.", "The electrons with a U may settle in several states, and this is the lowest that a search found in this cell.", "The band gap is direct, at the zone-boundary point k = (0, 0, 0.5). Both edges of the gap belong to the majority spin. Here k is in the reciprocal axes of the conventional cell."]}, "run_times": {"relaxation_and_ground_state": ["The learned potential PET-OMat, first guess at the structure, which DFT may not use (12 atoms): 11 s on 4 vCPUs (Intel Xeon).", "r²SCAN+U single point, 8 runs (12 atoms, spin-polarised): from 14 s (36 k-points, light settings) to 20 s (60 k-points, light settings) on 4 vCPUs (AMD EPYC), summing to 2.4 min.", "r²SCAN+U single point, 15 runs (spin-polarised): from 11 s (24 atoms, 32 k-points, light settings) to 29 s (12 atoms, 210 k-points) on 16 vCPUs (AMD EPYC), summing to 4.0 min.", "r²SCAN+U search for the lowest filling of the orbitals, 2 runs (12 atoms, 18 k-points, spin-polarised, light settings): 10 to 12 s each on 4 vCPUs (AMD EPYC).", "r²SCAN+U relaxation, 4 runs (spin-polarised): from 14 s (12 atoms, 54 k-points, 2 steps) to 25 s (24 atoms, 24 k-points, 8 steps) on 16 vCPUs (AMD EPYC), summing to 76 s.", "r²SCAN+U single point with band energies, 3 runs (12 atoms, 210 k-points, spin-polarised): from 18 s (bands at 8 k-points) to 41 s (bands at 192 k-points) on 16 vCPUs (AMD EPYC), summing to 79 s.", "Together these used 2.0 vCPU-hours."]}}